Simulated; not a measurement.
{"formula": "Ba2Au4Ga3Ge", "space_group": "P-4m2", "property": "optical response and colour of a metal", "method": {"name": "r²SCAN", "program": "dft", "known_error": "In our tests on 21 metals, its reflectance near 633 nm missed the measured one by 4 percentage points in the median, but by 19 to 28 in copper, TiN and AuAl₂, and in an earlier test by 38 in VN."}, "notes": ["The spectrum is that of independent particles, without local fields or spin–orbit coupling. The free electrons' damping isn't calculated, but taken as 0.1 eV. The transitions between bands are smeared by 0.1 eV, and their lifetimes, which would smooth peaks and dips, are left out.", "A reflectance is a flat surface's at normal incidence, and the colour is that of its mirror reflection in daylight. They and ε are means over polarisations. The film is free-standing and has that mean ε, and the sunlight is AM1.5G. The sphere is far smaller than the wavelength, and a value for a range is a mean over photon energy. The dip is the lowest clear local minimum from 390 to 750 nm, and its place is only rough.", "r²SCAN puts the filled d bands of Au too high, so any transitions from them begin too low, in a true metal by some tenths of an eV.", "The lowest plasmon is taken as the first energy at which ε₁ rises through zero with an ε₂ under 2, or under 5 if that zero is sharp. The strongest peak of energy loss can lie far higher. Over 8 eV ε₁ often grazes zero, so the plasmon can be many eV wide, and another zero could have counted. Its energy hasn't been tested against measurement."], "structure": {"cell": {"a": 4.712, "c": 10.29}, "sites": [["Ba", "2g", 0, 0.5, 0.2535], ["Au", "1a", 0, 0, 0], ["Au", "1b", 0.5, 0.5, 0], ["Au", "2g", 0, 0.5, 0.6253], ["Ga", "1c", 0.5, 0.5, 0.5], ["Ga", "2g", 0, 0.5, 0.8831], ["Ge", "1d", 0, 0, 0.5]], "relaxed_in": "r²SCAN", "starting_structure": "a calculated one from the Alexandria database"}, "values": {"unscreened_plasma_energy_of_free_electrons_eV": 4.08, "least_unscreened_plasma_energy_over_polarisations_eV": 2.61, "polarisation_of_plasmon_and_onset": "across c", "lowest_plasmon_eV": 11.03, "interband_onset_eV": null, "reflectance_percent": {"450 nm": 62, "550 nm": 66, "633 nm": 64, "650 nm": 63}, "permittivity_at_633_nm": {"ε1": -9.1, "ε2": 23}, "dip_in_reflectance": {"wavelength_nm": 740, "reflectance_percent": 62}, "interband_ε2": {"0.5 eV": 77, "0.75 eV": 46, "1 eV": 38, "1.25 eV": 32, "1.5 eV": 25, "2 eV": 22, "3 eV": 6.6, "5 eV": 6.5}, "plasmonic_quality_−ε1/ε2_at_633_nm": 0.4, "colour_CIELAB": {"L*": 85, "a*": -1, "b*": 3, "C*": 3}, "sunlight_absorbed_by_an_opaque_piece_percent": 35, "daylight_through_a_10_nm_film_percent": 25, "width_of_hyperbolic_range_eV": 0.0, "absorption_of_a_small_sphere_in_water_um2_per_um3": {"400 to 700 nm": 22, "700 to 1350 nm": 4.8}, "mean_interband_ε2_from_800_to_2500_nm": 40}, "ground_state": {"method": "r²SCAN", "program": "dft", "energy_above_hull_meV_per_atom": 14, "magnetic_order": "none"}, "notes_on_the_results": {"notes": ["The free electrons' plasma energy is 4.08 eV (4.6 across c and 2.6 along c). The plasmon is given for light polarised across c, where the crystal conducts best. That polarisation's ε₁ first rises through zero at 4.28 eV, but with an ε₂ of 4.3 that is too damped to count as a plasmon. With such a loss a zero counts only if its width is under a fifth of its energy, and this one's width is 1.57 eV. The lowest zero that is sharp, or has little loss, is the plasmon at 11.03 eV.", "Up to 8 eV, the mean ε₂ of the transitions between bands has a local peak of 6.6 at 5.1 eV. For light polarised across c, the ε₂ of the transitions between bands is already over 1 at 0.3 eV, the lowest energy that is looked at, so no onset is given. A clear window, in which it stays under 1 just above the plasmon, is looked for only where the plasmon lies under 5 eV.", "At 633 nm, by axis, ε is −13 + 23i across c and −1.9 + 23i along c. Depending on the polarisation, it reflects 68% across c and 57% along c, a contrast of 11 points.", "Between 0.5 and 5 eV, a small sphere of it in water absorbs with its most prominent peak at 3.88 eV, where its cross-section for each volume is 70 μm² per μm³ and ε is −2.2 + 4.4i for the polarisation that absorbs most. The sphere's plasmon needs ε₁ near −3.5 and a small ε₂.", "From 3.38 eV to 4.28 eV, ε₁ is negative for one polarisation and positive for another, and that is the widest of several such stretches. But to count as hyperbolic it has to be larger in size than ε₂ in both, and no such range is 0.05 eV wide. Within that stretch it comes nearest at 3.95 eV, where ε is −1.8 + 4.2i across c and 2.3 + 5.3i along c."]}, "run_times": {"this_property": ["r²SCAN single point with independent-particle optics (10 atoms, 294 k-points, 147-point k-mesh for the optics, 153 bands, k·p interpolation between the k-points): 1.7 min on 4 vCPUs (AMD EPYC)."]}}